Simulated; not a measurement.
{"formula": "Zr3RhPd2Al3", "space_group": "P-62m", "property": "surface energy and work function", "of": {"face": "(1 1 -2 1)", "terminations": ["2 Pd, with 2 Zr at 0.24 Å beneath it as cut", "RhAl, with Zr at 0.48 Å beneath it as cut"]}, "method": {"name": "r²SCAN on a slab", "program": "dft", "known_error": "In our r²SCAN tests, work functions were 0.2 eV too low on average and up to 0.7 (37 faces of 16 crystals), and five elements' mean surface energies within 21% of measurement; compounds' are untested."}, "notes": ["The surface stress is rough: in our test on one face of a metal, it went from 0.8 to 1.9 N/m with the mesh and the thickness.", "The cut breaks 14.5 Zr–Al (3.05 to 3.10 Å), 11.3 Zr–Zr (3.68 to 3.70 Å), 9.7 Zr–Pd (2.82 Å), 4.8 Rh–Al (2.54 Å), 3.2 Al–Al (3.04 Å), 3.2 Pd–Al (2.69 Å) and 1.6 Zr–Rh (2.86 Å) bonds per nm², for the two new faces together.", "The slab's two sides differ, so its energy and stress are their means, and any pair of numbers is in the order of the terminations.", "The slab is bare and stoichiometric. A learned potential (PET-OMat) chose its cut and starting positions, from which r²SCAN relaxed it, with its middle held. A reconstruction may have been missed, and no other thickness was tried."], "values": {"mean_surface_energy_J_per_m2": 1.74, "work_function_eV": [4.1, 4.36], "mean_tensile_surface_stress_averaged_over_directions_N_per_m": 1.8, "outer_atoms_move_out_from_slab_middle_A": [{"Pd": -0.12}, {"Al": -0.19, "Rh": -0.34}]}, "structure": {"cell": {"a": 7.042, "c": 3.68}, "sites": [["Zr", "3f", 0.4058, 0, 0], ["Rh", "1a", 0, 0, 0], ["Pd", "2d", "1/3", "2/3", 0.5], ["Al", "3g", 0.7505, 0, 0.5]], "relaxed_in": "r²SCAN", "starting_structure": "a calculated one from the Open Quantum Materials Database", "slab": {"atoms": 45, "thickness_A": 12.7, "surface_cell": {"a": 7.95, "b": 7.95, "gamma": 100.3}}}, "ground_state": {"method": "r²SCAN", "program": "dft", "energy_above_hull_meV_per_atom": 16, "magnetic_order": "none"}, "run_times": {"this_property": ["The learned potential PET-OMat, first guess at the structure, which DFT may not use (9 atoms): 8 s on 4 vCPUs (AMD EPYC).", "The learned potential PET-OMat, screening and relaxations of candidate slabs, 3 runs (at most 112 atoms): from 34 s (1 face) to 4.5 min (10 faces) on 16 vCPUs (AMD EPYC), summing to 6.2 min.", "r²SCAN relaxation in a fixed cell, 3 runs (cell with vacuum): from 19 s (27 atoms, 36 k-points, 5 steps) to 1.8 min (45 atoms, 25 k-points, 8 steps) on 16 vCPUs, summing to 3.0 min.", "r²SCAN single point, 3 runs (cell with vacuum): from 28 s (27 atoms, 120 k-points) to 81 s (45 atoms, 49 k-points) on 16 vCPUs, summing to 2.3 min.", "r²SCAN single point, 3 runs (9 atoms): from 47 s (1,152 k-points) to 2.7 min (1,274 k-points) on 4 vCPUs (Intel Xeon), summing to 6.2 min.", "Together these used 3.5 vCPU-hours.", "These runs were for 3 cuts of its faces together."]}}